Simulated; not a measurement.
{"series": "Guests put into the same voids of amorphous Ta₅₀N₃₂O₁₈, in which only the guest changes", "guest": "Cu", "host": "amorphous Ta₅₀N₃₂O₁₈", "what": "One extra Cu atom, put in turn into each cell's roomiest void and the roomiest that lies 4.5 Å or more from that, and the lowest way that was found out of the place in which it comes to rest. That can be the site of a host atom, which it has pushed away. These are single hops, often uphill or with neighbours moving too, and not a path across the film.", "method": "Plane-wave PAW DFT in our DFT code, in neutral cells at the host's own lattice, with a Gaussian smearing of 0.1 eV and no vibrational terms. r²SCAN relaxed the atoms to about 0.025 eV/Å, and ran climbing-image elastic bands to 0.06, at the one k-point (¼, ¼, ¼) and without the program's default test that a top has only one unstable direction. Its energies are single points with a search for lower electronic states, on a shifted 2×2×2 mesh, with a smooth cutoff centred on 540 eV, and are extrapolated to no smearing. PBEsol and RPBE have the same structures, scaled to the host's volume in that functional, with no relaxation or search of their own, so a very low barrier can come out negative. They start from r²SCAN's state, or for a foreign guest from V to Ni afresh, with a moment on it.", "search": "The learned potential PET-MAD-S 1.6 let the guest fall, up to six times, to any lower state that it found within 2 Å or behind a barrier under 0.3 eV. It then pulled it in up to 16 directions until it rested in a well 2 Å or more away, and relaxed up to six of those paths. r²SCAN ran up to four of the lowest. From r²SCAN's start, the learned potential PET-MAD then made bands to up to 32 points around the guest, and r²SCAN ran up to three of the lowest. Where r²SCAN met a lower start, both searches proposed again from there, for up to six rounds in all. r²SCAN's lowest band from the last start that moves the guest 1.8 Å or more is given, with any that ends in a well preferred. In 1 of the voids a lower site or path from a second search for this guest was tried too, with more rounds from any lower start. Most other guests had no second search.", "definitions": "The solution energy is the cell's with the guest, less the host's and that of an atom of the guest's element. Where the host relaxed to a lower state once the guest was taken out, that state is the reference (host_settled_by_eV). The barrier is the path's top over its start, and the top over the element is the sum of those two. Any settling of the glass along the path counts in its top and end. An element's reference is its crystal, relaxed in each functional: face-centred cubic Cu. A rate is (kT/h) exp(−barrier/kT), with that prefactor assumed, for a guest that is already at the start. It ignores the hop back, and so is no rate of diffusion. Neighbours lie within 0.45 Å of the sum of the two covalent radii. Charges and volumes are Bader's, and are null where the program warned of unstable basins at or beside the guest, and for Be, whose charges proved erratic. Moments are Hirshfeld's, and in a host that is otherwise no magnet a small one on the cell alone may be an artefact. atoms_near lists those within 3.6 Å of the guest, by their x, y and z from it in Å. band is at the one k-point, and gives each image's distance of the guest from its start in Å, and its energy in eV. Of the other bands, an unfinished one was usually stopped as too high, so its top is no saddle, and one to no well ends under 0.05 eV below its top. band's_warnings are the program's own codes. estimated_change_at_a_relaxed_volume_eV comes from the pressures and the bulk modulus, and isn't included in any value.", "lab_check": "This missed its check. It rests on three loose measurements of Cu's activation energy, with a mark of 25% on average. The last probably includes the energy of solution, and our mean top over the element is 58% under it. We found no value that we could use for amorphous Ta–N, Ta–Si–N, Ti–Si–N, W–N or a carbide. In 32 scored cases in metallic glasses the same barrier was on average 53% off, and too low in all. So these single hops' barriers and rates shouldn't be taken for those of long-range diffusion. No solution energy was checked.", "known_errors": "Sites differ, so in nitrides and carbides a case's mean solution energy has a standard error of about 0.24 eV (34% of its typical size), and its mean barrier one of 0.23 eV (18%). In other hosts those are 0.16 eV (26%) and 0.18 eV (16%). A missed path leaves a barrier too high, and a missed site leaves a solution energy too high and usually its barrier too low. A settling of the glass that no run exposed counts as binding, and leaves a solution energy too low. The later rounds of the search lowered the first round's top by over 0.1 eV in 161 of 791 voids. In 5% of hops the motion across the top is chiefly the host's, so the barrier of the guest's own step may differ. In 15 cases, a search twice as hard from another seed moved 90 solution energies by a mean of 0.24 eV (31% of their mean size): 22 down and 14 up by over 0.1 eV, and at worst by 2.0. It moved 88 barriers by a mean of 0.29 eV (22% of their mean size): 22 down and 24 up by over 0.1 eV, and at worst by 2.5. It moved those 15 cases' mean barriers by a mean of 0.16 eV (12% of their mean size). Going from the one k-point to the mesh moved 1309 barriers of voids and vacancies by a mean of 0.05 eV (5% of their mean size), and a 3×3×3 mesh then moved 16 voids' barriers by a mean of 0.02 eV (1% of their mean size). VASP's r²SCAN, on the same structures, differed from 23 barriers by a mean of 0.005 eV (0.5% of their mean size). The test of a top's order left 13 voids' barriers unchanged, 12 of them in metallic glasses. Three more, in trial cells of nitrides, gave no comparison, as the repeat found a lower start. No larger cell was tried.", "the_host": {"cells": "3 periodic cells with no surface, chosen from four or five for a low energy and no strong Bragg peak, though so small a cell can be partly ordered or demixed. Learned potentials quenched them from the melt (NEP89, under 1 GPa, at about 100 and 600 K/ps; PET-MAD-S 1.6 at about 300 K/ps), with springs to keep hot anions from pairing. The learned PET-MAD-S 1.6 annealed each briefly and kept whichever of 410 or more local disturbances, swaps of unlike atoms among them, lowered it, and r²SCAN relaxed it to about zero stress. Such a glass can still settle further, and a deposited film can be more porous, less pure or crystalline.", "atoms_in_a_cell": {"N": 36, "O": 20, "Ta": 56}, "in_r²SCAN_without_spin": {"density_g_cm3": 13.16, "one_cell's_rough_bulk_modulus_GPa": 230, "states_at_the_Fermi_level_per_eV_and_atom": 0.28, "mean_Bader_charges_e": {"N": -1.71, "O": -1.29, "Ta": 1.56}}}, "over_the_voids": {"solution_energy_eV": {"count": 6, "mean": {"PBEsol": 0.86, "RPBE": 1.12}, "r²SCAN's_range": [0.22], "r²SCAN's_standard_error": 0.19, "methods'_agreement_beyond_0.05_eV": {"on_each_member's_sign": {"agree": 5, "disagree": 0, "too_close_to_tell": 1}, "on_each_pair's_order": {"agree": 13, "disagree": 1, "too_close_to_tell": 1}}}, "barrier_eV": {"count": 6, "mean": {"r²SCAN": 0.97, "PBEsol": 0.89, "RPBE": 0.94}, "r²SCAN's_range": [1.63], "r²SCAN's_standard_error": 0.23, "methods'_agreement_beyond_0.05_eV": {"on_each_member's_sign": {"agree": 6, "disagree": 0}, "on_each_pair's_order": {"agree": 12, "disagree": 0, "too_close_to_tell": 3}}}, "top_over_the_element_eV": {"count": 6, "mean": {"r²SCAN": 1.85, "PBEsol": 1.75, "RPBE": 2.06}, "r²SCAN's_range": [1.6, 2.21], "r²SCAN's_standard_error": 0.08, "methods'_agreement_beyond_0.05_eV": {"on_each_member's_sign": {"agree": 6, "disagree": 0}, "on_each_pair's_order": {"agree": 8, "disagree": 4, "too_close_to_tell": 3}}}}, "voids": [{"cell": 1, "solution_energy_eV": {"r²SCAN": 1.06, "PBEsol": 0.99, "RPBE": 1.2}, "barrier_eV": {"r²SCAN": 0.69, "PBEsol": 0.56, "RPBE": 0.67}, "top_over_the_element_eV": {"r²SCAN": 1.75, "PBEsol": 1.55, "RPBE": 1.86}, "end_over_start_eV": {"r²SCAN": -0.41, "PBEsol": -0.53, "RPBE": -0.38}, "log10_of_the_hop's_rate_per_s": {"100 °C": {"r²SCAN": 3.6, "PBEsol": 5.3, "RPBE": 3.9, "spread": 1.7}, "400 °C": {"r²SCAN": 8.0, "PBEsol": 9.0, "RPBE": 8.2, "spread": 1.0}}, "in_r²SCAN": {"start's_distance_from_the_void_Å": 0.1, "at_the_start": {"neighbours": {"N": {"count": 1, "shortest_Å": 2.26, "mean_Å": 2.26}, "O": {"count": 2, "shortest_Å": 2.13, "mean_Å": 2.18}, "Ta": {"count": 8, "shortest_Å": 2.65, "mean_Å": 2.93}}, "charge_e": 0.01, "volume_Å³": 12.4, "moment_μB": 0.0, "atoms_near": "O -1.19 -0.17 1.75; O -0.10 2.16 0.53; N -1.21 0.41 -1.87; O 0.80 -1.91 1.54; Ta 2.05 -1.67 -0.20; Ta -1.04 -1.76 -1.74; Ta 0.69 0.34 -2.64; Ta 2.31 1.55 0.19; N -2.57 -1.07 -0.26; O 1.14 0.74 2.52; Ta -1.51 -2.19 1.14; O 1.33 2.03 -1.60; Ta -0.77 2.45 -1.44; O 2.98 -0.17 0.83; N 2.39 -0.55 -1.98; Ta -0.43 2.05 2.54; N -0.61 -3.37 -0.17; Ta 0.05 -1.04 3.28"}, "host_atoms_displaced_over_1_Å_at_the_start": {}, "rise_in_the_cell's_pressure_on_insertion_GPa": 0.91, "estimated_change_at_a_relaxed_volume_eV": {"solution_energy": -0.02, "barrier": 0.01}, "at_the_top": {"neighbours": {"N": {"count": 1, "shortest_Å": 2.39, "mean_Å": 2.39}, "O": {"count": 2, "shortest_Å": 2.13, "mean_Å": 2.23}, "Ta": {"count": 9, "shortest_Å": 2.62, "mean_Å": 2.96}}, "charge_e": -0.11, "volume_Å³": 13.3, "moment_μB": 0.0, "atoms_near": "O -0.81 -0.26 1.95; O 0.33 2.18 0.75; N -2.13 -1.08 -0.09; Ta 0.92 0.27 -2.44; Ta -0.55 -2.12 -1.57; N -1.14 -0.39 -2.45; Ta -0.39 2.42 -1.25; O 1.15 -1.97 1.70; Ta -1.20 -2.24 1.33; O 1.69 1.93 -1.42; Ta 2.37 -1.73 -0.03; Ta 2.57 1.47 0.41; O 1.52 0.68 2.66; Ta -2.84 0.38 -1.29; N 2.68 -0.57 -1.76; Ta -2.92 0.20 1.59; Ta -0.05 1.96 2.73; O 3.29 -0.23 1.01; N -0.25 -3.48 0.10"}, "moving_most_across_the_top": "N, 2.7 Å from the guest", "at_the_end": {"neighbours": {"N": {"count": 1, "shortest_Å": 2.2, "mean_Å": 2.2}, "Ta": {"count": 8, "shortest_Å": 2.64, "mean_Å": 2.83}}, "charge_e": -0.51, "volume_Å³": 16.3, "moment_μB": 0.0}, "jump_Å": 2.21, "neighbours_left_behind": 6, "other_atoms_that_moved_over_1_Å": ["N 1.6", "N 1.6", "Ta 1.2"], "band": [[0.0, 0.0], [0.2, 0.28], [0.4, 0.76], [0.5, 0.48], [0.7, 0.42], [1.1, 0.52], [1.6, 0.32], [1.8, 0.22], [2.1, 0.39], [2.2, -0.29], [2.2, -0.37]], "other_bands'_tops_eV": ["1.22 (unfinished)", "1.39 (unfinished)", "1.58 (unfinished)", "2.80 (unfinished)"], "moved_with_spin": false, "rise_in_the_cell's_pressure_from_start_to_top_GPa": -0.36}}, {"cell": 1, "solution_energy_eV": {"r²SCAN": 1.1, "PBEsol": 1.11, "RPBE": 1.35}, "barrier_eV": {"r²SCAN": 0.5, "PBEsol": 0.42, "RPBE": 0.63}, "top_over_the_element_eV": {"r²SCAN": 1.6, "RPBE": 1.98}, "end_over_start_eV": {"r²SCAN": 0.15, "PBEsol": 0.06, "RPBE": 0.4}, "log10_of_the_hop's_rate_per_s": {"100 °C": {"r²SCAN": 6.2, "PBEsol": 7.3, "RPBE": 4.4, "spread": 2.9}, "400 °C": {"r²SCAN": 9.4, "PBEsol": 10.0, "RPBE": 8.4, "spread": 1.6}}, "in_r²SCAN": {"start's_distance_from_the_void_Å": 1.9, "at_the_start": {"neighbours": {"O": {"count": 3, "shortest_Å": 1.93, "mean_Å": 2.02}, "Ta": {"count": 6, "shortest_Å": 2.46, "mean_Å": 2.86}}, "charge_e": 0.15, "volume_Å³": 12.9, "moment_μB": 0.0, "atoms_near": "O 0.38 1.64 -0.94; O 1.19 -1.63 0.20; O -0.64 -1.22 -1.61; Ta -1.12 0.35 2.17; Ta -1.74 1.90 -0.74; Ta -2.25 -1.52 -0.11; Ta -0.12 -2.28 1.73; N 0.56 -0.58 2.80; Ta 1.17 -2.13 -1.76; O 2.90 0.65 1.07; O 1.45 -0.45 -2.83; N -2.11 2.25 1.20; O -2.38 0.60 -2.27; N -0.91 -3.27 0.07; Ta 0.76 1.60 -2.92; Ta 2.50 -0.69 2.38"}, "host_atoms_displaced_over_1_Å_at_the_start": {}, "rise_in_the_cell's_pressure_on_insertion_GPa": 1.31, "estimated_change_at_a_relaxed_volume_eV": {"solution_energy": -0.03, "barrier": 0.03}, "at_the_top": {"neighbours": {"N": {"count": 1, "shortest_Å": 2.22, "mean_Å": 2.22}, "O": {"count": 3, "shortest_Å": 1.92, "mean_Å": 2.08}, "Ta": {"count": 3, "shortest_Å": 2.63, "mean_Å": 2.8}}, "charge_e": 0.75, "volume_Å³": 11.7, "moment_μB": 0.0, "atoms_near": "O 1.81 -0.60 -0.21; O -0.06 1.91 0.23; N -0.66 -1.66 1.32; O -0.87 0.47 -2.18; Ta 1.30 -2.04 1.04; Ta -2.40 -0.85 0.73; O -1.83 0.80 1.90; O -0.02 -2.73 -1.06; O 0.71 0.60 2.88; Ta -0.32 2.61 -1.70; O 2.53 1.82 0.84; O 1.86 2.24 -1.67; N -3.32 1.09 -0.18; Ta -1.49 2.87 1.41"}, "moving_most_across_the_top": "the guest", "at_the_end": {"neighbours": {"O": {"count": 4, "shortest_Å": 1.88, "mean_Å": 1.95}, "Ta": {"count": 3, "shortest_Å": 2.51, "mean_Å": 2.98}}, "charge_e": 0.84, "volume_Å³": 10.5, "moment_μB": 0.0}, "jump_Å": 3.77, "neighbours_left_behind": 9, "other_atoms_that_moved_over_1_Å": [], "band": [[0.0, 0.0], [0.7, 0.33], [1.4, 0.36], [1.9, 0.37], [2.2, 0.45], [2.7, 0.38], [3.3, 0.28], [3.8, 0.09]], "other_bands'_tops_eV": ["0.45", "1.62 (unfinished)", "3.71 (unfinished)"], "moved_with_spin": false, "rise_in_the_cell's_pressure_from_start_to_top_GPa": -0.79}}, {"cell": 2, "solution_energy_eV": {"PBEsol": 1.58, "RPBE": 1.92}, "barrier_eV": {"PBEsol": 0.23, "RPBE": 0.34}, "top_over_the_element_eV": {"PBEsol": 1.81, "RPBE": 2.26}, "end_over_start_eV": {"RPBE": 0.06}, "log10_of_the_hop's_rate_per_s": {"100 °C": {"r²SCAN": 8.7, "PBEsol": 9.7, "RPBE": 8.3, "spread": 1.4}, "400 °C": {"r²SCAN": 10.8, "PBEsol": 11.4, "RPBE": 10.6, "spread": 0.8}}, "in_r²SCAN": {"start's_distance_from_the_void_Å": 0.8, "at_the_start": {"neighbours": {"O": {"count": 3, "shortest_Å": 1.96, "mean_Å": 2.02}, "Ta": {"count": 6, "shortest_Å": 2.91, "mean_Å": 3.21}}, "charge_e": 0.77, "volume_Å³": 12.1, "moment_μB": 0.0}, "host_atoms_displaced_over_1_Å_at_the_start": {}, "rise_in_the_cell's_pressure_on_insertion_GPa": 0.0, "estimated_change_at_a_relaxed_volume_eV": {"solution_energy": 0.0, "barrier": 0.0}, "at_the_top": {"neighbours": {"N": {"count": 1, "shortest_Å": 2.05, "mean_Å": 2.05}, "O": {"count": 2, "shortest_Å": 2.13, "mean_Å": 2.19}, "Ta": {"count": 5, "shortest_Å": 2.76, "mean_Å": 3.13}}, "charge_e": 0.78, "volume_Å³": 11.8, "moment_μB": 0.0, "atoms_near": "N 1.19 -1.16 -1.20; O -0.42 1.49 -1.46; O -0.95 -1.65 1.19; O 1.99 0.95 1.03; O -2.44 0.60 0.35; O -1.83 -0.94 -1.54; Ta 0.91 0.45 -2.57; Ta 1.18 -2.53 0.20; N 1.55 -1.74 2.13; Ta -2.55 0.95 -1.72; O 0.16 0.22 3.22; O -1.15 2.55 1.65; Ta -2.91 -0.93 1.52; Ta 2.17 0.11 2.68; Ta 3.05 1.58 -0.57"}, "moving_most_across_the_top": "the guest", "at_the_end": {"neighbours": {"N": {"count": 1, "shortest_Å": 1.86, "mean_Å": 1.86}, "O": {"count": 2, "shortest_Å": 1.9, "mean_Å": 1.93}, "Ta": {"count": 6, "shortest_Å": 2.54, "mean_Å": 3.07}}, "charge_e": 0.62, "volume_Å³": 12.4, "moment_μB": 0.0}, "jump_Å": 2.76, "neighbours_left_behind": 6, "other_atoms_that_moved_over_1_Å": ["Ta 1.0"], "band": [[0.0, 0.0], [0.2, 0.04], [0.2, 0.16], [0.2, 0.16], [0.5, 0.2], [1.3, 0.29], [2.0, 0.22], [2.7, 0.2], [2.8, 0.06]], "other_bands'_tops_eV": ["0.29", "0.32", "0.32", "1.55 (unfinished)"], "moved_with_spin": false, "rise_in_the_cell's_pressure_from_start_to_top_GPa": -0.63}}, {"cell": 2, "doubts": ["Some of these results are doubtful; see the notes after them."], "solution_energy_eV": {"r²SCAN": 0.22, "PBEsol": 0.02, "RPBE": 0.29}, "barrier_eV": {"r²SCAN": 1.63, "PBEsol": 1.71, "RPBE": 1.51}, "top_over_the_element_eV": {"r²SCAN": 1.85, "PBEsol": 1.73, "RPBE": 1.8}, "end_over_start_eV": {"r²SCAN": 0.62, "PBEsol": 0.67, "RPBE": 0.71}, "log10_of_the_hop's_rate_per_s": {"100 °C": {"r²SCAN": -9.1, "PBEsol": -10.2, "RPBE": -7.5, "spread": 2.7}, "400 °C": {"r²SCAN": 0.9, "PBEsol": 0.3, "RPBE": 1.9, "spread": 1.6}}, "host_settled_by_eV": {"r²SCAN": 1.0}, "in_r²SCAN": {"start's_distance_from_the_void_Å": 3.4, "at_the_start": {"neighbours": {"N": {"count": 1, "shortest_Å": 2.24, "mean_Å": 2.24}, "Ta": {"count": 8, "shortest_Å": 2.5, "mean_Å": 2.73}}, "charge_e": -0.56, "volume_Å³": 13.7, "moment_μB": 0.0, "atoms_near": "N 0.31 1.36 -1.75; Ta -0.19 -0.65 -2.41; Ta -0.83 -0.94 2.26; O 0.77 0.42 2.48; Ta -0.68 1.87 1.72; Ta -2.61 0.51 -0.19; Ta 2.38 0.63 -1.09; Ta 1.21 -2.53 -0.46; N -2.42 -1.28 0.92; N 1.75 -1.19 -2.01; Ta -1.60 -2.40 -0.60; Ta 2.22 -1.05 1.65; O 2.94 0.82 0.87; N 0.84 2.96 1.05; Ta 0.72 3.28 -1.01; Ta -1.68 2.34 -2.12"}, "host_atoms_displaced_over_1_Å_at_the_start": {"N": 3, "Ta": 1}, "rise_in_the_cell's_pressure_on_insertion_GPa": 0.81, "estimated_change_at_a_relaxed_volume_eV": {"solution_energy": 0.0, "barrier": -0.15}, "at_the_top": {"neighbours": {"Ta": {"count": 5, "shortest_Å": 2.45, "mean_Å": 2.65}}, "charge_e": -0.85, "volume_Å³": 19.4, "moment_μB": 0.0, "atoms_near": "Ta -1.20 -2.06 0.60; Ta -0.28 0.41 -2.42; Ta 1.15 -0.24 2.20; N 2.28 -0.90 -1.08; Ta 2.45 1.11 -0.56; O -2.37 -0.73 1.51; O -0.04 1.13 2.79; Ta -2.63 1.20 1.06; N 2.66 0.85 1.55; N -0.77 2.29 -2.20; O 1.61 1.12 -2.75; O 0.73 -1.42 -3.21; O -2.33 -2.57 -0.93"}, "moving_most_across_the_top": "the guest", "at_the_end": {"neighbours": {"O": {"count": 1, "shortest_Å": 2.15, "mean_Å": 2.15}, "Ta": {"count": 6, "shortest_Å": 2.47, "mean_Å": 2.73}}, "charge_e": -0.54, "volume_Å³": 16.1, "moment_μB": 0.0}, "jump_Å": 3.76, "neighbours_left_behind": 7, "other_atoms_that_moved_over_1_Å": ["N 2.4", "O 1.7", "Ta 1.4"], "band": [[0.0, 0.0], [0.0, 0.46], [0.1, 0.77], [0.1, 0.86], [0.1, 0.0], [0.0, 0.44], [0.6, 1.35], [1.9, 1.16], [2.9, 1.61], [3.7, 0.53], [3.8, 0.59]], "band's_warnings": ["neb_end_point"], "other_bands'_tops_eV": ["2.53", "2.53", "2.79 (unfinished)", "2.93 (unfinished)"], "proposed_paths_that_gave_no_band": 2, "moved_with_spin": false, "rise_in_the_cell's_pressure_from_start_to_top_GPa": 2.33}, "notes_on_the_results": {"doubts": ["The host settled by 1.0 eV around this guest, so its cell is no longer quite the one that other guests met."]}}, {"cell": 3, "solution_energy_eV": {"r²SCAN": 0.72, "PBEsol": 0.68, "RPBE": 0.97}, "barrier_eV": {"r²SCAN": 1.11, "PBEsol": 1.2, "RPBE": 1.06}, "top_over_the_element_eV": {"r²SCAN": 1.83, "PBEsol": 1.88, "RPBE": 2.03}, "end_over_start_eV": {"r²SCAN": 0.71, "PBEsol": 0.73, "RPBE": 0.68}, "log10_of_the_hop's_rate_per_s": {"100 °C": {"r²SCAN": -2.1, "PBEsol": -3.3, "RPBE": -1.4, "spread": 1.9}, "400 °C": {"r²SCAN": 4.8, "PBEsol": 4.1, "RPBE": 5.2, "spread": 1.1}}, "in_r²SCAN": {"start's_distance_from_the_void_Å": 2.5, "at_the_start": {"neighbours": {"N": {"count": 2, "shortest_Å": 2.02, "mean_Å": 2.18}, "O": {"count": 2, "shortest_Å": 2.25, "mean_Å": 2.33}, "Ta": {"count": 5, "shortest_Å": 2.75, "mean_Å": 2.88}}, "charge_e": 0.46, "volume_Å³": 13.7, "moment_μB": 0.0}, "host_atoms_displaced_over_1_Å_at_the_start": {}, "rise_in_the_cell's_pressure_on_insertion_GPa": -0.04, "estimated_change_at_a_relaxed_volume_eV": {"solution_energy": 0.0, "barrier": 0.0}, "at_the_top": {"neighbours": {"N": {"count": 1, "shortest_Å": 1.91, "mean_Å": 1.91}, "O": {"count": 1, "shortest_Å": 2.16, "mean_Å": 2.16}, "Ta": {"count": 2, "shortest_Å": 2.77, "mean_Å": 2.9}}, "charge_e": 0.71, "volume_Å³": 16.5, "moment_μB": 0.0, "atoms_near": "N -1.18 1.50 -0.06; O -1.31 -1.39 1.00; O 2.12 1.45 0.98; Ta -2.49 0.41 1.14; O 1.13 -1.73 2.07; N 0.64 -2.87 -0.58; Ta 0.30 3.00 -0.24; O 1.82 2.08 -1.41; O -1.63 -2.17 -1.68; O 3.26 -0.77 0.08; N -1.58 0.36 3.04; Ta -0.80 -1.57 2.99; Ta -1.31 -3.26 0.10; O -0.20 0.58 -3.49"}, "moving_most_across_the_top": "the guest", "at_the_end": {"neighbours": {"N": {"count": 1, "shortest_Å": 1.91, "mean_Å": 1.91}, "O": {"count": 1, "shortest_Å": 1.89, "mean_Å": 1.89}, "Ta": {"count": 3, "shortest_Å": 2.58, "mean_Å": 2.97}}, "charge_e": 0.7, "volume_Å³": 14.9, "moment_μB": 0.0}, "jump_Å": 3.15, "neighbours_left_behind": 7, "other_atoms_that_moved_over_1_Å": [], "band": [[0.0, 0.0], [0.4, 0.12], [0.9, 0.39], [1.4, 0.79], [1.8, 1.03], [2.3, 1.13], [2.5, 1.06], [2.9, 0.82], [3.1, 0.73]], "other_bands'_tops_eV": ["1.13", "1.13", "1.22", "2.06 (unfinished)"], "proposed_paths_that_gave_no_band": 1, "moved_with_spin": false, "rise_in_the_cell's_pressure_from_start_to_top_GPa": 0.11}}, {"cell": 3, "solution_energy_eV": {"r²SCAN": 0.6, "PBEsol": 0.79, "RPBE": 0.97}, "barrier_eV": {"r²SCAN": 1.61, "PBEsol": 1.23, "RPBE": 1.47}, "top_over_the_element_eV": {"r²SCAN": 2.21, "PBEsol": 2.02, "RPBE": 2.44}, "end_over_start_eV": {"r²SCAN": 1.26, "PBEsol": 1.29, "RPBE": 1.25}, "log10_of_the_hop's_rate_per_s": {"100 °C": {"r²SCAN": -8.8, "PBEsol": -3.7, "RPBE": -6.9, "spread": 5.1}, "400 °C": {"r²SCAN": 1.1, "PBEsol": 3.9, "RPBE": 2.2, "spread": 2.8}}, "in_r²SCAN": {"start's_distance_from_the_void_Å": 0.6, "at_the_start": {"neighbours": {"N": {"count": 1, "shortest_Å": 1.94, "mean_Å": 1.94}, "O": {"count": 1, "shortest_Å": 2.12, "mean_Å": 2.12}, "Ta": {"count": 8, "shortest_Å": 2.55, "mean_Å": 2.82}}, "charge_e": -0.2, "volume_Å³": 13.0, "moment_μB": 0.0}, "host_atoms_displaced_over_1_Å_at_the_start": {"N": 1, "O": 1}, "rise_in_the_cell's_pressure_on_insertion_GPa": 0.96, "estimated_change_at_a_relaxed_volume_eV": {"solution_energy": -0.02, "barrier": 0.0}, "at_the_top": {"neighbours": {"N": {"count": 2, "shortest_Å": 1.91, "mean_Å": 1.98}, "O": {"count": 1, "shortest_Å": 1.92, "mean_Å": 1.92}, "Ta": {"count": 6, "shortest_Å": 2.62, "mean_Å": 2.89}}, "charge_e": 0.58, "volume_Å³": 11.5, "moment_μB": 0.0, "atoms_near": "N -0.92 0.94 -1.38; O 1.06 -1.47 0.64; N -1.03 0.36 1.74; Ta -2.27 1.27 0.34; Ta 0.51 2.41 -1.00; O 2.27 1.11 -0.95; Ta -0.66 -1.96 1.74; O 1.81 -1.15 -1.79; Ta 2.81 -0.87 -0.16; N -2.13 -2.09 0.03; Ta 0.04 2.37 1.88; Ta -0.25 0.50 -3.35"}, "moving_most_across_the_top": "the guest", "at_the_end": {"neighbours": {"N": {"count": 1, "shortest_Å": 1.91, "mean_Å": 1.91}, "O": {"count": 1, "shortest_Å": 1.89, "mean_Å": 1.89}, "Ta": {"count": 3, "shortest_Å": 2.59, "mean_Å": 2.97}}, "charge_e": 0.71, "volume_Å³": 15.1, "moment_μB": 0.0}, "jump_Å": 4.31, "neighbours_left_behind": 10, "other_atoms_that_moved_over_1_Å": [], "band": [[0.0, 0.0], [0.1, 0.07], [0.1, 0.31], [0.1, 0.35], [0.5, 1.04], [1.5, 1.61], [2.4, 1.33], [3.1, 0.93], [3.8, 1.19], [4.1, 1.15], [4.3, 1.26]], "band's_warnings": ["neb_end_point"], "other_bands'_tops_eV": ["1.61", "1.91 (unfinished)", "2.25 (unfinished)", "2.44 (unfinished)", "2.57 (unfinished)", "2.73 (unfinished)"], "moved_with_spin": false, "rise_in_the_cell's_pressure_from_start_to_top_GPa": -0.07}}], "run_times": ["a search for paths on the learned potential PET-MAD-S 1.6 (113 atoms): 3,664 s on 16 vCPUs (AMD EPYC).", "r²SCAN relaxations and elastic bands in our DFT code, for a guest in a void, 13 runs (113 atoms): 41 to 123 s each on one H200.", "searches for saddles and their ends with the learned potential PET-MAD, and not DFT, 7 runs (113 atoms): 1,020 to 2,932 s each on 16 vCPUs (AMD EPYC, Intel Xeon).", "searches for lower electronic states, and single points in r²SCAN, PBEsol and RPBE, in our DFT code, 8 runs (112 to 113 atoms): 50 to 164 s each on one H200.", "a search for paths on the learned potential PET-MAD-S 1.6, 2 runs (113 atoms): 1,080 to 1,087 s each on 4 vCPUs (AMD EPYC, Intel Xeon).", "r²SCAN relaxations and elastic bands in our DFT code, for a guest in a void, 3 runs (113 atoms): 47 to 137 s each on one H100.", "searches for lower electronic states, and single points in r²SCAN, PBEsol and RPBE, in our DFT code, 2 runs (112 to 113 atoms): 52 to 200 s each on one H100.", "r²SCAN relaxation of an element's crystal in our DFT code (1 atoms): 11 s on 8 vCPUs (AMD EPYC).", "PBEsol relaxation of an element's crystal in our DFT code (1 atoms): 10 s on 8 vCPUs (AMD EPYC).", "RPBE relaxation of an element's crystal in our DFT code (1 atoms): 9 s on 8 vCPUs (AMD EPYC)."]}